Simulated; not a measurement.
{"formula": "Sc3In", "space_group": "P6_3/mmc", "property": "formation and cohesive energy", "units": {"formation energy": "eV per atom", "cohesive energy": "eV per atom"}, "notes": ["The measured volume is a single paper's, mostly at room temperature, and other papers' can differ from it by 1 or 2%.", "These energies are for 0 K, without zero-point motion, and without spin–orbit coupling unless their method names it.", "The starting structure is a measured one from the Crystallography Open Database, with 8 atoms in the primitive cell.", "Each ground state has the lowest of a few collinear magnetic orders, which needn't be the real crystal's.", "A method without structure_from relaxed the crystal itself. Its time sums all of its runs on this crystal, with any search of magnetic orders. A method with structure_from starts from that ground state, whose runs its time leaves out, and so does one with relaxed_again_from, which then relaxes the crystal by its own method. Runs on elements and free atoms, which many crystals share, are mostly left out too. Machines differ, so like runs' times can differ severalfold. K-points are counted before symmetry."], "calculated": {"the local density approximation": [{"method": "LDA", "program": "our DFT code", "notes": ["Its PAW files were made for PBE, and in tests two programs' LDA formation energies typically differed by 0.01 eV per atom, and by 0.02 in oxides."], "values": {"formation energy": -0.348}, "volume_above_measured_percent": -7.6, "magnetic_order": "ferromagnetic, undecided", "vCPU_hours": 0.42, "longest_run": "Our DFT code, LDA single point (8 atoms, 252 k-points, spin-polarised, light settings): 43 s on 4 vCPUs (AMD EPYC)"}], "GGAs": [{"method": "AM05", "program": "VASP 6.6.1", "values": {"formation energy": -0.321}, "volume_above_measured_percent": -3.0, "magnetic_order": "ferromagnetic"}, {"method": "BLYP", "program": "our DFT code", "values": {"formation energy": -0.26}, "volume_above_measured_percent": 3.3, "magnetic_order": "ferromagnetic, undecided", "vCPU_hours": 0.44, "longest_run": "Our DFT code, BLYP single point (8 atoms, 252 k-points, spin-polarised, light settings): 41 s on 4 vCPUs (AMD EPYC)"}, {"method": "PBE", "program": "our DFT code", "values": {"formation energy": -0.303}, "volume_above_measured_percent": 0.7, "magnetic_order": "ferromagnetic", "vCPU_hours": 0.53, "longest_run": "Our DFT code, PBE single point with band energies (8 atoms, 640 k-points, bands at 116 k-points, spin-polarised): 46 s on 16 vCPUs (Intel Xeon)"}, {"method": "PBEsol", "program": "our DFT code", "values": {"formation energy": -0.333}, "volume_above_measured_percent": -3.5, "magnetic_order": "ferromagnetic", "vCPU_hours": 0.7, "longest_run": "Our DFT code, PBEsol single point (16 atoms, 384 k-points, spin-polarised): 54 s on 16 vCPUs (Intel Xeon)"}, {"method": "revPBE", "program": "our DFT code", "values": {"formation energy": -0.29}, "volume_above_measured_percent": 3.3, "magnetic_order": "ferromagnetic", "vCPU_hours": 0.56, "longest_run": "Our DFT code, revPBE single point (16 atoms, 320 k-points, spin-polarised): 32 s on 16 vCPUs (Intel Xeon)", "notes_on_the_results": {"notes": ["Its formation energy is from hcp Sc (space group P6_3/mmc, ferromagnetic in revPBE, unlike the real metal) and tetragonal In (space group I4/mmm)."]}}, {"method": "RPBE", "program": "our DFT code", "values": {"formation energy": -0.284}, "volume_above_measured_percent": 4.3, "magnetic_order": "ferromagnetic", "vCPU_hours": 0.63, "longest_run": "Our DFT code, RPBE relaxation (16 atoms, 320 k-points, spin-polarised, 4 steps): 55 s on 16 vCPUs (Intel Xeon)", "notes_on_the_results": {"notes": ["Its formation energy is from hcp Sc (space group P6_3/mmc, ferromagnetic in RPBE, unlike the real metal) and tetragonal In (space group I4/mmm)."]}}], "GGAs with dispersion forces": [{"method": "BEEF-vdW", "program": "VASP 6.6.1", "values": {"formation energy": -0.282}, "volume_above_measured_percent": 1.1, "magnetic_order": "ferromagnetic", "notes_on_the_results": {"notes": ["Its formation energy is from hcp Sc (space group P6_3/mmc, ferromagnetic in BEEF-vdW, unlike the real metal) and tetragonal In (space group I4/mmm)."]}}, {"method": "optB86b-vdW", "program": "VASP 6.6.1", "values": {"formation energy": -0.321}, "volume_above_measured_percent": -2.4, "magnetic_order": "ferromagnetic, undecided"}, {"method": "optB88-vdW", "program": "VASP 6.6.1", "values": {"formation energy": -0.311}, "volume_above_measured_percent": -1.7, "magnetic_order": "ferromagnetic, undecided"}, {"method": "PBE+D3", "program": "our DFT code", "values": {"formation energy": -0.334}, "volume_above_measured_percent": -3.8, "magnetic_order": "ferromagnetic", "vCPU_hours": 0.83, "longest_run": "Our DFT code, PBE+D3 relaxation (16 atoms, 384 k-points, spin-polarised, 4 steps): 53 s on 16 vCPUs (AMD EPYC)", "notes_on_the_results": {"notes": ["Its formation energy is from hcp Sc (space group P6_3/mmc) and fcc In (space group Fm-3m, not its usual form)."]}}, {"method": "rev-vdW-DF2", "program": "VASP 6.6.1", "values": {"formation energy": -0.315}, "volume_above_measured_percent": -2.3, "magnetic_order": "ferromagnetic, undecided"}, {"method": "revPBE+D3", "program": "our DFT code", "values": {"formation energy": -0.349}, "volume_above_measured_percent": -5.1, "magnetic_order": "ferromagnetic", "vCPU_hours": 0.59, "longest_run": "Our DFT code, revPBE+D3 relaxation (16 atoms, 384 k-points, spin-polarised, 4 steps): 29 s on 16 vCPUs (AMD EPYC)", "notes_on_the_results": {"notes": ["Its formation energy is from hcp Sc (space group P6_3/mmc) and fcc In (space group Fm-3m, not its usual form)."]}}, {"method": "rVV10", "program": "VASP 6.6.1", "values": {"formation energy": -0.27}, "volume_above_measured_percent": 0.4, "magnetic_order": "ferromagnetic, undecided", "notes_on_the_results": {"notes": ["Its formation energy is from hcp Sc (space group P6_3/mmc) and fcc In (space group Fm-3m, not its usual form)."]}}, {"method": "vdW-DF-cx", "program": "VASP 6.6.1", "values": {"formation energy": -0.331}, "volume_above_measured_percent": -3.2, "magnetic_order": "ferromagnetic"}, {"method": "vdW-DF2", "program": "VASP 6.6.1", "values": {"formation energy": -0.209}, "volume_above_measured_percent": 4.2, "magnetic_order": "ferromagnetic, undecided"}, {"method": "vdW-DF3-opt2", "program": "VASP 6.6.1", "values": {"formation energy": -0.317}, "volume_above_measured_percent": -2.7, "magnetic_order": "ferromagnetic, undecided"}], "meta-GGAs": [{"method": "LAK", "program": "VASP 6.6.1", "values": {"formation energy": -0.338}, "volume_above_measured_percent": 4.2, "magnetic_order": "ferromagnetic", "notes_on_the_results": {"notes": ["Its formation energy is from hcp Sc (space group P6_3/mmc, ferromagnetic in LAK, unlike the real metal) and tetragonal In (space group I4/mmm)."]}}, {"method": "MS2", "program": "VASP 6.6.1", "notes": ["In our tests on magnetic metals, MS2's runs in VASP on one structure settled in states up to 0.17 eV per atom apart."], "values": {"formation energy": -0.317}, "volume_above_measured_percent": -0.7, "magnetic_order": "ferromagnetic", "notes_on_the_results": {"notes": ["Its formation energy is from hcp Sc (space group P6_3/mmc, ferromagnetic in MS2, unlike the real metal) and tetragonal In (space group I4/mmm)."]}}, {"method": "revTPSS", "program": "VASP 6.6.1", "notes": ["In our tests this functional took one or more elements, which it isn't run on, to energies that seem too low by over 0.1 eV per atom. A compound could do the same."], "values": {"formation energy": -0.339}, "volume_above_measured_percent": -2.2, "magnetic_order": "ferromagnetic, undecided"}, {"method": "r²SCAN", "program": "our DFT code", "values": {"formation energy": -0.382, "cohesive energy": 4.0}, "volume_above_measured_percent": 0.0, "magnetic_order": "ferromagnetic", "vCPU_hours": 1.1, "longest_run": "Our DFT code, r²SCAN single point (8 atoms, 252 k-points, spin-polarised, light settings): 50 s on 4 vCPUs (AMD EPYC)", "notes_on_the_results": {"notes": ["Its formation energy is from hcp Sc (space group P6_3/mmc, ferromagnetic in r²SCAN, unlike the real metal; the moments lower it by about 40 meV per atom) and tetragonal In (space group I4/mmm)."]}}, {"method": "r²SCAN", "program": "VASP 6.6.1", "values": {"formation energy": -0.381, "cohesive energy": 4.0}, "volume_above_measured_percent": 0.1, "magnetic_order": "ferromagnetic", "notes_on_the_results": {"notes": ["Its formation energy is from hcp Sc (space group P6_3/mmc, ferromagnetic in r²SCAN, unlike the real metal; the moments lower it by about 40 meV per atom) and tetragonal In (space group I4/mmm)."]}}, {"method": "r²SCAN+D3", "program": "our DFT code", "values": {"formation energy": -0.398}, "volume_above_measured_percent": -2.0, "magnetic_order": "ferromagnetic", "vCPU_hours": 1.2, "longest_run": "Our DFT code, r²SCAN+D3 single point (16 atoms, 320 k-points, spin-polarised): 54 s on 16 vCPUs (Intel Xeon)", "notes_on_the_results": {"notes": ["Its formation energy is from hcp Sc (space group P6_3/mmc, ferromagnetic in r²SCAN+D3, unlike the real metal; the moments lower it by about 40 meV per atom) and fcc In (space group Fm-3m, not its usual form)."]}}, {"method": "r²SCAN+D4", "program": "our DFT code", "values": {"formation energy": -0.389}, "volume_above_measured_percent": -1.0, "magnetic_order": "ferromagnetic", "vCPU_hours": 1.3, "longest_run": "Our DFT code, r²SCAN+D4 single point (8 atoms, 252 k-points, spin-polarised, light settings): 69 s on 4 vCPUs (AMD EPYC)", "notes_on_the_results": {"notes": ["Its formation energy is from hcp Sc (space group P6_3/mmc, ferromagnetic in r²SCAN+D4, unlike the real metal; the moments lower it by about 40 meV per atom) and fcc In (space group Fm-3m, not its usual form)."]}}, {"method": "r²SCAN+rVV10", "program": "our DFT code", "notes": ["Its formation energy is from hcp Sc (space group P6_3/mmc, ferromagnetic in r²SCAN+rVV10, unlike the real metal; the moments lower it by about 40 meV per atom) and fcc In (space group Fm-3m)."], "values": {"formation energy": -0.39, "cohesive energy": 4.21}, "volume_above_measured_percent": -1.0, "magnetic_order": "ferromagnetic", "vCPU_hours": 0.98, "longest_run": "Our DFT code, r²SCAN+rVV10 single point (16 atoms, 320 k-points, spin-polarised): 63 s on 16 vCPUs (Intel Xeon)"}, {"method": "SCAN", "program": "VASP 6.6.1", "values": {"formation energy": -0.406}, "volume_above_measured_percent": -1.0, "magnetic_order": "ferromagnetic", "notes_on_the_results": {"notes": ["Its formation energy is from hcp Sc (space group P6_3/mmc, ferromagnetic in SCAN, unlike the real metal) and tetragonal In (space group I4/mmm)."]}}], "hybrid functionals": [{"method": "B3LYP", "program": "our DFT code", "values": {"formation energy": -0.329}, "volume_above_measured_percent": 1.6, "magnetic_order": "ferromagnetic, undecided", "vCPU_hours": 17, "longest_run": "Our DFT code, B3LYP relaxation (16 atoms, 40 k-points, spin-polarised, 4 steps): 34 min on 16 vCPUs (AMD EPYC)", "notes_on_the_results": {"notes": ["Its formation energy is from hcp Sc (space group P6_3/mmc, ferromagnetic in the lowest state that our search found in B3LYP, unlike the real metal) and tetragonal In (space group I4/mmm)."]}}, {"method": "HSE06", "program": "our DFT code", "values": {"formation energy": -0.345}, "volume_above_measured_percent": 0.4, "magnetic_order": "ferromagnetic, undecided", "vCPU_hours": 8.6, "longest_run": "Our DFT code, HSE06 relaxation (16 atoms, 40 k-points, spin-polarised, 4 steps): 16 min on 16 vCPUs (AMD EPYC)", "notes_on_the_results": {"notes": ["Its formation energy is from hcp Sc (space group P6_3/mmc, ferromagnetic in the lowest state that our search found in HSE06, unlike the real metal; the moments lower it by about 60 meV per atom) and tetragonal In (space group I4/mmm)."]}}, {"method": "HSE06+D3", "program": "our DFT code", "values": {"formation energy": -0.397}, "volume_above_measured_percent": -5.6, "magnetic_order": "ferromagnetic, undecided", "vCPU_hours": 19, "longest_run": "Our DFT code, HSE06+D3 relaxation (16 atoms, 40 k-points, spin-polarised, 5 steps): 36 min on 16 vCPUs (Intel Xeon)", "notes_on_the_results": {"notes": ["Its formation energy is from hcp Sc (space group P6_3/mmc, ferromagnetic in the lowest state that our search found in HSE06+D3, unlike the real metal; the moments lower it by about 60 meV per atom) and fcc In (space group Fm-3m, not its usual form)."]}}, {"method": "HSEsol", "program": "our DFT code", "values": {"formation energy": -0.374}, "volume_above_measured_percent": -2.6, "magnetic_order": "ferromagnetic, undecided", "vCPU_hours": 15, "longest_run": "Our DFT code, HSEsol relaxation (16 atoms, 40 k-points, spin-polarised, 4 steps): 32 min on 16 vCPUs (Intel Xeon)", "notes_on_the_results": {"notes": ["Its formation energy is from hcp Sc (space group P6_3/mmc, ferromagnetic in the lowest state that our search found in HSEsol, unlike the real metal) and tetragonal In (space group I4/mmm)."]}}, {"method": "PBE0", "program": "our DFT code", "values": {"formation energy": -0.35}, "volume_above_measured_percent": 0.0, "magnetic_order": "ferromagnetic, undecided", "vCPU_hours": 29, "longest_run": "Our DFT code, PBE0 relaxation (16 atoms, 40 k-points, spin-polarised, 4 steps): 76 min on 16 vCPUs (Intel Xeon)", "notes_on_the_results": {"notes": ["Its formation energy is from hcp Sc (space group P6_3/mmc, ferromagnetic in the lowest state that our search found in PBE0, unlike the real metal) and tetragonal In (space group I4/mmm)."]}}, {"method": "r²SCAN0", "program": "our DFT code", "values": {"formation energy": -0.406}, "volume_above_measured_percent": -0.2, "magnetic_order": "ferromagnetic, undecided", "vCPU_hours": 25, "longest_run": "Our DFT code, r²SCAN0 relaxation (16 atoms, 40 k-points, spin-polarised, 4 steps): 64 min on 16 vCPUs (AMD EPYC)", "notes_on_the_results": {"notes": ["Its formation energy is from hcp Sc (space group P6_3/mmc, ferromagnetic in the lowest state that our search found in r²SCAN0, unlike the real metal) and tetragonal In (space group I4/mmm)."]}}, {"method": "r²SCANh", "program": "our DFT code", "values": {"formation energy": -0.393}, "volume_above_measured_percent": -0.1, "magnetic_order": "ferromagnetic, undecided", "vCPU_hours": 12, "longest_run": "Our DFT code, r²SCANh relaxation (16 atoms, 40 k-points, spin-polarised, 4 steps): 24 min on 16 vCPUs (AMD EPYC)", "notes_on_the_results": {"notes": ["Its formation energy is from hcp Sc (space group P6_3/mmc, ferromagnetic in the lowest state that our search found in r²SCANh, unlike the real metal; the moments lower it by about 75 meV per atom) and tetragonal In (space group I4/mmm)."]}}]}, "without_a_value": [{"methods": ["OFR2 in VASP"], "why": "Our set-up doesn't run it."}]}